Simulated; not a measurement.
{"formula": "CsFe2PdCl8", "space_group": "C2/m", "property": "altermagnetism and spin splitting", "method": {"name": "r²SCAN+U+rVV10 (U = 2.5 eV on Fe)", "program": "dft", "known_error": "Its classing of a given order agreed with a second analysis for all 137 antiferromagnets in our tests, so it is as sure as the calculated order and structure."}, "notes": ["The remaining notes are on the crystal's structure and ground state.", "r²SCAN+U+rVV10 can choose the wrong magnetic order, or give one to a crystal that really has none."], "caution": "The crystal's structure or ground state is in some doubt; see the notes after the results.", "structure": {"cell": {"a": 12.553, "b": 6.71, "c": 8.675, "beta": 112.18}, "sites": [["Cs", "2a", 0, 0, 0], ["Fe", "4i", 0.1928, 0, 0.6608], ["Pd", "2d", 0, 0.5, 0.5], ["Cl", "4i", 0.1919, 0, 0.4085], ["Cl", "4i", 0.3667, 0, 0.8538], ["Cl", "8j", 0.0953, 0.2562, 0.7118]], "relaxed_in": "r²SCAN+U+rVV10 (U = 2.5 eV on Fe)", "starting_structure": "a calculated one from the Alexandria database"}, "values": {"is_altermagnet": false, "largest_spin_moment_within_a_sphere_μB": 3.83}, "ground_state": {"method": "r²SCAN+U+rVV10", "program": "dft", "energy_above_hull_meV_per_atom": 99, "magnetic_order": "antiferromagnetic"}, "notes_on_the_results": {"notes": ["In the calculated order, spins are parallel out to 4.58 Å, and opposed in all of the Fe–Fe pairs at 4.91 Å and in none at 6.45 Å. The real crystal's pattern can be another.", "It isn't an altermagnet, since a translation takes one spin's atoms to the other's, which makes the two spins' bands the same at every k-point. None of the orders that were searched is one.", "The remaining notes are on the crystal's structure and ground state.", "The crystal has moments on Pd, which has no U, and in our tests on such compounds the gap in r²SCAN+U+rVV10 was typically a third of HSE06's."]}}